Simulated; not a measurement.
{"formula": "MgF2", "space_group": "Pa-3", "property": "Seebeck coefficient against doping and temperature", "of": {"carriers": "electrons"}, "method": {"name": "Boltzmann equation at a constant relaxation time, on r²SCAN's bands with spin–orbit coupling", "program": "The DFT code and BoltzTraP2 26.3.1"}, "notes": ["BoltzTraP2 interpolated the bands from 53 k-points that symmetry leaves distinct, and misses further points near the edges by about 1 meV.", "Each mass is that of one parabolic band with as many electrons and the same conductivity or Seebeck coefficient.", "While one sign of carrier conducts, the coefficient depends on how the relaxation time changes with energy, and not on its length. The second set of values has scattering in proportion to the density of states, which in doped crystals missed measurements by more, nearly always falling short, and sometimes had the wrong sign.", "The highest power factor is sought among the dopings of 10¹⁷ to 10²¹ per cm³ that give the coefficient the carriers' own sign, and leave the Fermi level within 0.5 eV of the gap.", "Doping only moves the Fermi level in the static crystal's bands, which is crude at 10²¹ per cm³. Phonon drag and polarons are left out, and whether the crystal can be so doped or so heated isn't calculated.", "The remaining notes are on the crystal's structure and ground state.", "A real form can lie above another if it is made at high pressure or temperature. DFT can also misrank two forms, as r²SCAN puts rutile above anatase, and hcp Co above bcc.", "The gap of a halide in r²SCAN is typically 25 to 35% too narrow, by our tests."], "caution": "Some of these results are doubtful; see the notes after them.", "values": {"net_doping_per_cm3": [1e+18, 1e+19, 1e+20, 1e+21], "seebeck_coefficient_microvolt_per_K": {"300 K": [-408, -217, -70, null], "600 K": [-497, -302, -126, null], "900 K": [-550, -354, -169, null]}, "seebeck_coefficient_with_scattering_by_density_of_states_microvolt_per_K": {"300 K": [-359, -174, -47, null], "600 K": [-450, -257, -92, null], "900 K": [-503, -307, -129, null]}, "conductivity_over_relaxation_time_1e18_per_ohm_m_s": {"300 K": [0.054, 0.54, 5.3, null], "600 K": [0.054, 0.53, 5.3, null], "900 K": [0.053, 0.53, 5.2, null]}, "fermi_level_above_the_conduction_band_bottom_eV": {"300 K": [-0.06, 0.01, 0.15, null], "600 K": [-0.17, -0.04, 0.13, null], "900 K": [-0.3, -0.12, 0.11, null]}, "conductivity_mass_in_electron_masses": {"300 K": [0.52, 0.52, 0.53, null], "600 K": [0.53, 0.53, 0.54, null], "900 K": [0.53, 0.53, 0.54, null]}, "seebeck_mass_in_electron_masses": {"300 K": [0.51, 0.51, 0.52, null], "600 K": [0.52, 0.52, 0.52, null], "900 K": [0.52, 0.52, 0.52, null]}, "highest_power_factor_over_relaxation_time_1e10_W_per_m_K2_s": {"300 K": 3.0, "600 K": 8.4, "900 K": 15}, "doping_at_that_power_factor_per_cm3": {"300 K": 3e+19, "600 K": 9e+19, "900 K": 2e+20}, "seebeck_coefficient_at_that_power_factor_microvolt_per_K": {"300 K": -130, "600 K": -131, "900 K": -132}, "gap_of_these_bands_eV": 8.02}, "structure": {"cell": {"a": 4.936}, "sites": [["Mg", "4a", 0, 0, 0], ["F", "8c", 0.341, 0.341, 0.341]], "relaxed_in": "r²SCAN", "starting_structure": "a calculated one from the Materials Project"}, "ground_state": {"method": "r²SCAN", "program": "dft", "energy_above_hull_meV_per_atom": 57, "magnetic_order": "none"}, "notes_on_the_results": {"notes": ["The bands have a gap of 8.02 eV, against a gap of 8.03 eV without spin–orbit coupling.", "Within 0.3 eV of their bottom, the conduction bands have minima at Γ (one valley).", "A null Seebeck coefficient at one doping is where the Fermi level would lie over 0.5 eV beyond the gap, which wasn't calculated.", "The remaining notes are on the crystal's structure and ground state.", "The crystal lies 57 meV per atom above another structure of this formula, one from the Materials Project in space group P4_2/mnm."], "on_the_method": {"known_error": "In our only tests with gaps over 1 eV in r²SCAN, on three oxides and TiCoSb, whose gaps reach 2.2 eV, it fell short of all 14 measured coefficients, typically by a third."}}, "run_times": {"this_property": ["r²SCAN+SOC single point with band energies, 2 runs (12 atoms, 5×5×5 k-mesh, bands at 35 k-points): 7 to 8 s each on 16 vCPUs (AMD EPYC).", "r²SCAN+SOC single point with band energies (12 atoms, 5×5×5 k-mesh, bands at 7 k-points): 8 s on 4 vCPUs (AMD EPYC).", "BoltzTraP2, band interpolation and Boltzmann transport (12 atoms, 14 bands, 53 irreducible k-points): 5 s on 4 vCPUs (AMD EPYC).", "BoltzTraP2, band interpolation and search for valleys (12 atoms, 14 bands, 53 irreducible k-points): 2 s on 4 vCPUs (AMD EPYC).", "Together these used 5.0 vCPU-minutes."]}}